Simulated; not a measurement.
{"formula": "Hf3Ni4Sb4", "space_group": "I-42m", "property": "surface energy and band edges", "of": {"face": "(1 0 1)", "terminations": ["Sb, with Ni at 0.71 Å beneath it as cut", "Ni, with HfSb at 0.60 Å and Ni at 1.39 Å beneath it as cut"]}, "method": {"name": "r²SCAN on a slab, with HSE06 for the band edges that are marked so", "program": "dft", "known_error": "In our tests on ten faces, ionisation energies were on average 0.4 eV off in HSE06 and 0.8 in r²SCAN, and up to 1.1 and 1.7 too low (MgO), and seven faces' affinities 0.3 and 0.4 eV off on average, and up to 0.9 and 1.2; the surface energy is untested."}, "notes": ["The slab has no spin, so any moment that Ni would take up at the face is left out.", "The band edges given are the crystal's own.", "The surface stress is rough: in our test on one face of a metal, it went from 0.8 to 1.9 N/m with the mesh and the thickness.", "The cut breaks 9.9 Hf–Sb (2.98 to 3.02 Å), 9.9 Ni–Sb (2.57 to 2.64 Å) and 5.0 Hf–Ni (2.58 Å) bonds per nm², for the two new faces together.", "The slab's two sides differ, so its energy and stress are their means, and any pair of numbers is in the order of the terminations.", "The slab is bare and stoichiometric. A learned potential (PET-OMat) chose its cut and starting positions, from which r²SCAN relaxed it, with its middle held. A reconstruction may have been missed.", "The values leave out spin–orbit coupling."], "caution": "Some of these results are doubtful; see the notes after them.", "structure": {"cell": {"a": 6.04, "c": 11.932}, "sites": [["Hf", "2a", 0, 0, 0], ["Hf", "4d", 0, 0.5, 0.25], ["Ni", "8i", 0.2393, 0.2393, 0.1292], ["Sb", "4c", 0, 0.5, 0], ["Sb", "4e", 0, 0, 0.2627]], "relaxed_in": "r²SCAN", "starting_structure": "a calculated one from the Open Quantum Materials Database", "slab": {"atoms": 33, "thickness_A": 16.2, "surface_cell": {"a": 6.04, "b": 7.34, "gamma": 114.3}}}, "values": {"mean_surface_energy_J_per_m2": 1.63, "ionisation_energy_eV": [4.88, 4.47], "electron_affinity_eV": [4.09, 3.68], "ionisation_energy_hse06_eV": [4.9, 4.51], "electron_affinity_hse06_eV": [4.05, 3.66], "work_function_eV": [4.47, 4.06], "mean_tensile_surface_stress_averaged_over_directions_N_per_m": 1.1, "outer_atoms_move_out_from_slab_middle_A": [{"Sb": -0.1}, {"Ni": -0.17}]}, "ground_state": {"method": "r²SCAN", "program": "dft", "energy_above_hull_meV_per_atom": 0, "magnetic_order": "none"}, "notes_on_the_results": {"notes": ["The slab has no gap, because its faces have states of their own or charge passes between them. Moments or a larger reconstruction could open a gap and lower the energy.", "HSE06 was run on a mesh that is coarse for a slab with no gap, so its band edges are less sure.", "Another cut of this face gives 1.62 J/m².", "The remaining notes are on the crystal's structure and ground state.", "Without spin–orbit coupling, a narrow gap in r²SCAN of a compound of Sb, Te, Hg or Tl can be too wide as well as too narrow."]}, "run_times": {"this_property": ["The learned potential PET-OMat, first guess at the structure, which DFT may not use (11 atoms): 15 s on 4 vCPUs (Intel Xeon).", "The learned potential PET-OMat, screening and relaxations of candidate slabs, 3 runs (at most 128 atoms): from 48 s (1 face) to 3.9 min (12 faces) on 16 vCPUs (AMD EPYC), summing to 5.8 min.", "r²SCAN relaxation in a fixed cell, 11 runs (cell with vacuum): from 38 s (22 atoms, 16 k-points, 6 steps) to 5.3 min (66 atoms, 24 k-points, 4 steps) on 16 vCPUs, summing to 19 min.", "r²SCAN single point, 19 runs: from 39 s (44 atoms, 6 k-points, cell with vacuum) to 3.6 min (33 atoms, 72 k-points, cell with vacuum) on 16 vCPUs (Intel Xeon), summing to 33 min.", "r²SCAN single point, 5 runs: from 46 s (11 atoms, 150 k-points) to 2.7 min (22 atoms, 105 k-points) on 4 vCPUs (Intel Xeon), summing to 8.3 min.", "r²SCAN single point with band energies, 2 runs (66 atoms, bands at 14 k-points, cell with vacuum): 6.2 min (45 k-points) and 8.2 min (15 k-points) on 16 vCPUs (Intel Xeon).", "r²SCAN single point with band energies, 2 runs (11 atoms, bands at 1 k-point): 16 s (75 k-points) and 21 s (5×5×5 k-mesh) on 4 vCPUs (Intel Xeon).", "HSE06 single point with band energies (11 atoms, 75 k-points, bands at 6 k-points): 26 s on 16 vCPUs (AMD EPYC).", "HSE06 single point, 4 runs (cell with vacuum): from 2.2 min (22 atoms, 12 k-points) to 9.9 min (44 atoms, 6 k-points) on 16 vCPUs, summing to 21 min.", "Together these used 25 vCPU-hours.", "These runs were for 5 cuts of its faces together."]}}